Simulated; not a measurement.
{"formula": "C7H4FeN2O6", "space_group": "Pna2_1", "property": "band gap", "method": {"name": "HSE06, without phonons or spin–orbit coupling", "program": "dft", "known_error": "In our tests on 44 magnetic insulators of 3d metals, HSE06 missed the measured gap, mostly an edge of absorption, by 0.7 eV on average, and was usually too wide."}, "notes": ["Coordinates of k are in the reciprocal axes of the conventional cell.", "The remaining notes are on the crystal's structure and ground state.", "r²SCAN+rVV10 can choose the wrong magnetic order, or give one to a crystal that really has none."], "structure": {"cell": {"a": 8.958, "b": 8.493, "c": 11.486}, "sites": [["Fe", "4a", 0.109, 0.0718, 0.0016], ["C", "4a", 0.014, 0.6487, 0.2017], ["C", "4a", 0.0067, 0.8017, 0.1622], ["C", "4a", 0.106, 0.5435, 0.142], ["C", "4a", 0.1307, 0.7392, 0.5656], ["C", "4a", 0.1792, 0.8086, 0.4473], ["C", "4a", 0.1679, 0.7364, 0.015], ["C", "4a", 0.2514, 0.2945, 0.4119], ["O", "4a", -0.0199, 0.1963, 0.1136], ["O", "4a", 0.0923, 0.9092, 0.4029], ["O", "4a", 0.1638, 0.2032, 0.3519], ["O", "4a", 0.204, 0.6259, 0.6044], ["O", "4a", 0.2007, 0.2602, 0.9055], ["O", "4a", 0.267, 0.4347, 0.3839], ["N", "4a", 0.0845, 0.8485, 0.0678], ["N", "4a", 0.1822, 0.5875, 0.0479], ["H", "4a", 0.0605, 0.1095, 0.7051], ["H", "4a", 0.0501, 0.3871, 0.7769], ["H", "4a", 0.117, 0.4222, 0.1701], ["H", "4a", 0.1596, 0.0921, 0.3795]], "relaxed_in": "r²SCAN+rVV10", "starting_structure": "a measured one from the Crystallography Open Database"}, "values": {"band_gap_eV": 1.82, "gap_type": "direct", "valence_top_at": "zone-boundary point k = (0.5, 0, 0)", "conduction_bottom_at": "zone-boundary point k = (0.5, 0, 0)", "least_direct_gap_eV": 1.82}, "ground_state": {"method": "r²SCAN+rVV10", "program": "dft", "energy_above_hull_meV_per_atom": 198, "band_gap_eV": 0.88, "magnetic_order": "antiferromagnetic"}, "notes_on_the_results": {"notes": ["The remaining notes are on the crystal's structure and ground state.", "Its volume ends 7% smaller and its cell's b ends 7% shorter than in the measured structure from which it began. The calculation leaves out thermal and zero-point expansion."]}, "run_times": {"this_property": ["HSE06 single point with band energies (80 atoms, 8 k-points, bands at 6 k-points, spin-polarised): 2.9 min on 32 vCPUs (AMD EPYC)."]}}